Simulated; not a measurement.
{"formula": "MgIn9Ga2", "space_group": "P4/mmm", "property": "electric field gradients and quadrupole couplings", "method": {"name": "r²SCAN", "program": "dft", "known_error": "In our tests on 74 crystals, 83 quadrupole couplings of various elements lay typically 10% from the measured ones, and within 25% four times in five, though small ones can be far off."}, "notes": ["The gradients are for atoms at rest. Vzz is the tensor's principal value of largest size. A coupling is the size of eQVzz/h, for the isotope's tabulated quadrupole moment Q (Stone, IAEA, INDC(NDS)-0833, 2021). A site's number counts its element's sites in the structure's order.", "Spin–orbit coupling is left out, which can move the gradients at and beside In. In our tests it moved some heavy elements' by next to nothing, and Bi's in Bi₂Se₃ by over half."], "caution": "Some of these results are doubtful; see the notes after them.", "values": {"sites": {"Mg": {"Vzz_1e21_V_per_m2": null}, "In1": {"Vzz_1e21_V_per_m2": 4.28, "asymmetry": 0.0, "isotope": "115In", "quadrupole_coupling_size_MHz": 79.9, "highest_NQR_line_MHz": 13.3}, "In2": {"Vzz_1e21_V_per_m2": 1.14, "asymmetry": 0.4, "isotope": "115In", "quadrupole_coupling_size_MHz": 21.2, "highest_NQR_line_MHz": 3.49}, "In3": {"Vzz_1e21_V_per_m2": -1.17, "asymmetry": 0.0, "isotope": "115In", "quadrupole_coupling_size_MHz": 21.8, "highest_NQR_line_MHz": 3.63}, "In4": {"Vzz_1e21_V_per_m2": null}, "Ga": {"Vzz_1e21_V_per_m2": 0.54, "asymmetry": 0.0, "Vzz_axis": "along c", "isotope": "69Ga", "quadrupole_coupling_size_MHz": 2.24, "highest_NQR_line_MHz": 1.12}}}, "structure": {"cell": {"a": 4.579, "c": 13.912}, "sites": [["Mg", "1a", 0, 0, 0], ["In", "1c", 0.5, 0.5, 0], ["In", "2e", 0, 0.5, 0.5], ["In", "2h", 0.5, 0.5, 0.3317], ["In", "4i", 0, 0.5, 0.1668], ["Ga", "2g", 0, 0, 0.3348]], "relaxed_in": "r²SCAN", "starting_structure": "a calculated one from the Alexandria database"}, "ground_state": {"method": "r²SCAN", "program": "dft", "energy_above_hull_meV_per_atom": 57, "magnetic_order": "none"}, "notes_on_the_results": {"notes": ["In 10²¹ V/m², Vzz comes out as +0.01 (asymmetry 0.00) at Mg and +0.81 (asymmetry 0.56) at In4. That isn't given as a value, since it changes much with the k-points.", "At Ga, a coarser mesh of k-points changes the gradient by 20%.", "By Löwdin's projections, Ga's p orbital along the axis of Vzz holds 0.54 electrons, and the two across it 0.56 each on average. These counts move charge from anions to cations, so they compare only between sites with like neighbours, and to about 0.03 electron. In our tests an imbalance of under 0.2 electron followed the gradient poorly.", "At In1, In2 and In3, a coarser mesh of k-points may change the gradient by up to a quarter, or by 0.04 × 10²¹ V/m² where it is small."]}, "run_times": {"this_property": ["r²SCAN single point with electric field gradients (12 atoms, 726 k-points): 13 s on 16 vCPUs (AMD EPYC).", "r²SCAN single point with electric field gradients (12 atoms, 324 k-points): 25 s on 4 vCPUs (Intel Xeon).", "r²SCAN single point (12 atoms, 288 k-points): 46 s on 4 vCPUs (Intel Xeon).", "Together these used 8.2 vCPU-minutes."]}}